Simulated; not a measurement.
{"formula": "LaIrGa", "space_group": "P6_3/mmc", "property": "optical response and colour of a metal", "method": {"name": "r²SCAN", "program": "dft", "known_error": "In our tests on 21 metals, its reflectance near 633 nm missed the measured one by 4 percentage points in the median, but by 19 to 28 in copper, TiN and AuAl₂, and in an earlier test by 38 in VN."}, "notes": ["The spectrum is that of independent particles, without local fields or spin–orbit coupling. The free electrons' damping isn't calculated, but taken as 0.1 eV. The transitions between bands are smeared by 0.1 eV, and their lifetimes, which would smooth peaks and dips, are left out.", "A reflectance is a flat surface's at normal incidence, and the colour is that of its mirror reflection in daylight. They and ε are means over polarisations. The film is free-standing and has that mean ε, and the sunlight is AM1.5G. The sphere is far smaller than the wavelength, and a value for a range is a mean over photon energy. The dip is the lowest clear local minimum from 390 to 750 nm, and its place is only rough.", "r²SCAN misplaces the f levels of La, so the transitions from or to them are unreliable.", "The lowest plasmon is taken as the first energy at which ε₁ rises through zero with an ε₂ under 2, or under 5 if that zero is sharp. The strongest peak of energy loss can lie far higher. Over 8 eV ε₁ often grazes zero, so the plasmon can be many eV wide, and another zero could have counted. Its energy hasn't been tested against measurement."], "caution": "The crystal's structure or ground state is in some doubt; see the notes after the results.", "structure": {"cell": {"a": 4.338, "c": 8.228}, "sites": [["La", "2a", 0, 0, 0], ["Ir", "2c", "1/3", "2/3", 0.25], ["Ga", "2d", "1/3", "2/3", 0.75]], "relaxed_in": "r²SCAN", "starting_structure": "a calculated one from the Alexandria database"}, "values": {"unscreened_plasma_energy_of_free_electrons_eV": 4.55, "polarisation_of_plasmon_and_onset": "none, as they are those of the mean ε", "lowest_plasmon_eV": 13.28, "interband_onset_eV": null, "reflectance_percent": {"450 nm": 53, "550 nm": 53, "633 nm": 48, "650 nm": 47}, "permittivity_at_633_nm": {"ε1": 3.4, "ε2": 17}, "dip_in_reflectance": {"wavelength_nm": 660, "reflectance_percent": 46}, "interband_ε2": {"0.5 eV": 56, "0.75 eV": 33, "1 eV": 33, "1.25 eV": 25, "1.5 eV": 21, "2 eV": 18, "3 eV": 14, "5 eV": 7.0}, "colour_CIELAB": {"L*": 77, "a*": -3, "b*": -1, "C*": 3}, "sunlight_absorbed_by_an_opaque_piece_percent": 41, "daylight_through_a_10_nm_film_percent": 24, "width_of_hyperbolic_range_eV": 0.0, "absorption_of_a_small_sphere_in_water_um2_per_um3": {"400 to 700 nm": 15, "700 to 1350 nm": 6.7}, "mean_interband_ε2_from_800_to_2500_nm": 31}, "ground_state": {"method": "r²SCAN", "program": "dft", "energy_above_hull_meV_per_atom": 25, "magnetic_order": "none"}, "notes_on_the_results": {"notes": ["The free electrons' plasma energy is 4.55 eV (4.5 across c and 4.6 along c). The mean ε₁ first rises through zero at 1.81 eV, but with an ε₂ of 14 that is too damped to count as a plasmon. The lowest zero that is sharp, or has little loss, is the plasmon at 13.28 eV.", "Up to 8 eV, the mean ε₂ of the transitions between bands has local peaks of 19 at 2.2 eV, 7.2 at 4.9 eV and 5.7 at 6.8 eV. It is already over 1 at 0.3 eV, the lowest energy that is looked at, so no onset is given. A clear window, in which it stays under 1 just above the plasmon, is looked for only where the plasmon lies under 5 eV.", "At 633 nm, depending on the polarisation, it reflects 51% across c and 41% along c, a contrast of 10 points.", "Between 0.5 and 5 eV, a small sphere of it in water absorbs with its most prominent peak at 4.40 eV, where its cross-section for each volume is 72 μm² per μm³ and ε is −0.98 + 4.9i for the polarisation that absorbs most. The sphere's plasmon needs ε₁ near −3.5 and a small ε₂.", "From 6.79 eV to 8 eV, the highest that is looked at, ε₁ is negative for one polarisation and positive for another, and that is the widest of several such stretches. But to count as hyperbolic it has to be larger in size than ε₂ in both, and no such range is 0.05 eV wide. Within that stretch it comes nearest at 7.01 eV, where ε is −2.0 + 5.8i across c and 1.4 + 4.0i along c.", "The remaining notes are on the crystal's structure and ground state.", "The crystal lies 25 meV per atom above another structure of this formula, one built by analogy with a form of CeIrGa, in space group Pnma."]}, "run_times": {"this_property": ["r²SCAN single point with independent-particle optics (6 atoms, 600 k-points, 116 bands, k·p interpolation between the k-points): 1.8 min on 4 vCPUs (Intel Xeon)."]}}